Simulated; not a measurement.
{"formula": "CsTl2F3", "space_group": "Pmc2_1", "property": "band gap", "method": {"name": "HSE06, without phonons or spin–orbit coupling, but for the values that name the coupling", "program": "dft", "known_error": "In our tests on 150 semiconductors to which it gave 1 to 4 eV, HSE06 missed the measured gap by 0.3 eV on average, and was up to about 1 eV too narrow in ionic ones."}, "notes": ["HSE06's band edges were sought on its k-mesh, at points where the ground state's bands lie at or near their edges, and where its own levels pointed to a narrower gap. So a place that symmetry doesn't fix is usually taken from those bands, and is only rough.", "The change that spin–orbit coupling makes to the gap is from HSE06 made self-consistent with it.", "In our tests on five halides of Tl or Pb, HSE06's gap with the coupling was 0.4 to 1.0 eV narrower than the measured one.", "Coordinates of k are in the reciprocal axes of the conventional cell."], "caution": "The crystal's structure or ground state is in some doubt; see the notes after the results.", "values": {"band_gap_eV": 3.23, "gap_type": "indirect", "valence_top_at": "near k = (0.21, 0, 0)", "conduction_bottom_at": "zone-boundary point k = (0, 0.5, 0)", "least_direct_gap_eV": 3.31, "least_direct_gap_at": "zone-boundary point k = (0, 0.5, 0)", "band_gap_with_spin_orbit_eV": 3.13, "least_direct_gap_with_spin_orbit_eV": 3.21}, "structure": {"cell": {"a": 3.666, "b": 10.257, "c": 7.396}, "sites": [["Cs", "2a", 0, 0.0251, 0], ["Tl", "2a", 0, 0.3238, 0.3196], ["Tl", "2b", 0.5, 0.3639, 0.7731], ["F", "2a", 0, 0.3284, -0.0061], ["F", "2b", 0.5, 0.168, 0.2697], ["F", "2b", 0.5, 0.1438, 0.7272]], "relaxed_in": "r²SCAN+rVV10", "starting_structure": "a calculated one from the Alexandria database"}, "ground_state": {"method": "r²SCAN+rVV10", "program": "dft", "energy_above_hull_meV_per_atom": 35, "band_gap_eV": 2.73, "band_gap_with_spin_orbit_eV": 2.62, "magnetic_order": "none"}, "notes_on_the_results": {"notes": ["The remaining notes are on the crystal's structure and ground state.", "The crystal's relaxation moved far from the starting structure."]}, "run_times": {"this_property": ["HSE06 single point with band energies, 2 runs (12 atoms): 13 s (20 k-points, bands at 3 k-points) and 17 s (63 k-points, bands at 7 k-points) on 16 vCPUs.", "HSE06+SOC single point with band energies (12 atoms, 20 k-points, bands at 3 k-points): 1.9 min on 16 vCPUs (Intel Xeon).", "Together these used 39 vCPU-minutes."]}}